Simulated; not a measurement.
{"formula": "Yb3Si5", "space_group": "P-62m", "property": "Bader charges", "method": {"name": "r²SCAN, with Bader's analysis of the density", "program": "our DFT code", "known_error": "In our tests on over 100 crystals, our DFT code's and VASP's mean charges of an element differed by 0.01 e in the median, and by about 0.3 e at most, in perchlorates, where our DFT code's match a calculation with all the electrons."}, "notes": ["Sites are numbered by element in the order of the structure's list, and are given only where an element's atoms differ by 0.05 e or more.", "A Bader charge is not an oxidation state: in a salt it's usually smaller, and in an alloy it also counts how the atoms share the space.", "Our own script averages the atoms' charges, and gives any maximum of the density on a bond between two like atoms of a non-metal or metalloid to those atoms.", "Electrons between the atoms, as in an electride, count as an atom's unless the density has a maximum there.", "The values leave out spin–orbit coupling.", "The remaining notes are on the crystal's structure and ground state.", "r²SCAN binds trivalent Yb too weakly, by about 0.6 eV for each Yb atom beyond its usual error, and divalent YbCl₂ by 0.4, in our tests against measurement. It also puts Yb's filled 4f levels too high, which narrows the gap of a compound of divalent Yb or closes it."], "caution": "The crystal's structure or ground state is in some doubt; see the notes after the results.", "structure": {"cell": {"a": 6.658, "c": 4.12}, "sites": [["Yb", "3f", 0.3525, 0, 0], ["Si", "2d", "1/3", "2/3", 0.5], ["Si", "3g", 0.7112, 0, 0.5]], "relaxed_in": "r²SCAN", "starting_structure": "a calculated one from the Materials Project"}, "values": {"mean_charges_e": {"Yb": 1.38, "Si": -0.83}, "charges_of_unlike_sites_e": {"Si1": -0.96, "Si2": -0.74}, "mean_basin_volumes_Å3": {"Yb": 15.8, "Si": 22.1}}, "ground_state": {"method": "r²SCAN", "program": "our DFT code", "energy_above_hull_meV_per_atom": 10, "magnetic_order": "none"}, "notes_on_the_results": {"notes": ["The remaining notes are on the crystal's structure and ground state.", "Spin–orbit coupling takes the ground state's density of states at the Fermi level from 0.86 to 2.41 per eV per atom. So large a change may come from a sharp peak, and is then unreliable."]}, "run_times": {"this_property": ["Our DFT code, r²SCAN single point with Bader charges (8 atoms, 768 k-points): 37 s on 4 vCPUs (AMD EPYC)."]}}